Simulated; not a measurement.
{"material": "amorphous Zr₄₄Y₂₈Hf₁₅Si₁₃ oxide", "family": "amorphous high-κ oxides", "design": {"base": "Zr", "second": "Y", "second_percent": 28, "third": "Hf", "third_percent": 15, "fourth": "Si", "fourth_percent": 13, "nitrogen": 0}, "nominal_atomic_percent": {"Hf": 5.24, "O": 65.03, "Si": 4.55, "Y": 9.79, "Zr": 15.38}, "method": "One cell of this glass, which learned potentials quenched from the melt and DFT then relaxed. One cell's values scatter about the glass's. Springs kept the hot anions from pairing. So fast a quench leaves more disorder than a real glass has, and the composition may really crystallise or unmix. VASP then calculated the cells in r²SCAN+rVV10 at one k-point, without spin. A cell counts as relaxed if no force is over 0.15 eV/Å. A learned potential proposes how the ions follow a strain or a field, and directions in which it slides are pinned. That can leave one cell's modulus a fifth too high. The moduli are Voigt's averages, an upper bound. Neighbours are counted within 1.32 times the cation's usual distance to its three nearest anions, and their means are over the cations. The mean bond length averages each kind of bond's median. The formation energy is from the elements' crystals and molecules, whose runs had their own cutoff and k-meshes, with no correction. The electrons' responses are plain r²SCAN's. The spectrum is of independent electrons on a finer mesh, with the empty bands raised by HSE06's shift. Tauc's line is fitted where α is 30,000 to 200,000 per cm, and no gap is given where it ends well below the cells' lowest transitions. The index is at 633 nm, from ε∞ in a finite field, with that spectrum's dispersion.", "check_against_measurements": {"summary": "Against measurements on dense films and bulk glasses of oxides and oxynitrides, this method's mean error, and its root-mean-square error in a change, were: density 1% low and 5% (45 cases); Young's modulus 18% low and 21% (29 cases); index 1% high and 3% (34 cases); dielectric constant κ 3% low and 37% (76 cases); Tauc gap 13% low and 23% (31 cases, and 1 with no value). Over amorphous materials of all sorts, they were 1% high and 2% for 50 bond lengths, and 1% high and 13% for 53 coordination numbers. No formation energy or thermal conductivity was compared.", "properties": {"density": {"bar": "met", "least_change_taken_as_resolved": "12%"}, "Young's modulus": {"bar": "missed, with an error in a change of 21% (23% among films), against a bar of 11% and 64% for predicting no change", "least_change_taken_as_resolved": "26%"}, "refractive index": {"bar": "missed, with an error in a change of 4.1% among films, against a bar of 3.5% and 19% for predicting no change", "least_change_taken_as_resolved": "7%"}, "dielectric constant κ": {"bar": "missed, with an error in a change of 37% (45% among films), against a bar of 15% and 90% for predicting no change", "least_change_taken_as_resolved": "57%"}, "Tauc gap": {"bar": "missed, with an error in a change of 23%, against a bar of 9% and 39% for predicting no change", "least_change_taken_as_resolved": "26%"}, "mean bond length": {"bar": "missed, with an error in a change of 2.7% among films, against a bar of 2% and 22% for predicting no change", "least_change_taken_as_resolved": "4%"}, "mean coordination number": {"bar": "missed, with an error in a change of 13% (15% among films), against a bar of 10% and 69% for predicting no change", "least_change_taken_as_resolved": "17%"}}}, "known_limit": "In the comparison with measurements, five of nine films with much La or Zr had a calculated κ of 1.6 to 1.8 times the measured one, though two of LaLuO₃ had a third too little. So a rise in κ that comes from adding either may not be real.", "atoms_in_the_cell": {"Hf": 6, "O": 65, "Si": 4, "Y": 10, "Zr": 15}, "density_g_per_cm3": 5.85, "youngs_modulus_gpa": 114.352, "mean_coordination": 6.286, "mean_bond_length_angstrom": 2.159, "formation_energy_ev_per_atom": -3.663, "bulk_modulus_gpa": 96.696, "shear_modulus_gpa": 43.884, "failures": [], "structure_from_the_learned_potential": {"cubic_cell_side_angstrom": 10.845, "positions_angstrom": {"Hf": [[10.197, 3.97, 5.838], [6.166, 1.902, 2.444], [6.547, 7.366, 1.57], [9.574, 2.462, 9.072], [2.171, 2.879, 5.813], [7.18, 9.569, 7.252]], "O": [[4.731, 0.516, 2.899], [6.571, 10.726, 5.68], [0.662, 1.154, 1.426], [6.737, 3.829, 2.708], [3.078, 8.337, 8.102], [6.768, 6.312, 3.674], [4.317, 7.122, 4.787], [2.592, 1.356, 8.972], [7.993, 0.879, 2.089], [9.48, 3.66, 2.043], [3.756, 7.192, 10.624], [0.811, 5.684, 1.649], [0.718, 2.964, 7.365], [0.888, 8.58, 1.226], [10.191, 6.598, 10.558], [1.219, 7.086, 6.13], [2.221, 8.226, 3.488], [4.433, 0.087, 7.326], [0.315, 2.357, 4.786], [10.835, 7.647, 8.435], [0.328, 3.312, 10.213], [5.221, 4.906, 5.501], [7.139, 5.495, 7.178], [5.846, 0.882, 0.568], [0.628, 9.821, 7.14], [4.798, 8.48, 2.55], [3.001, 5.427, 2.969], [0.216, 10.225, 3.418], [3.29, 1.362, 0.57], [3.862, 9.674, 4.829], [8.349, 8.374, 8.429], [6.26, 2.303, 7.33], [10.087, 5.475, 7.311], [1.719, 5.793, 8.358], [8.77, 4.257, 9.819], [4.875, 3.544, 9.469], [3.472, 3.7, 7.12], [2.814, 4.693, 0.233], [5.278, 5.782, 1.612], [6.113, 9.091, 0.486], [6.077, 2.01, 4.5], [3.864, 10.097, 10.057], [9.095, 0.58, 4.787], [4.682, 5.9, 8.442], [8.547, 3.279, 4.68], [8.261, 1.397, 10.059], [9.094, 2.586, 7.09], [8.038, 8.787, 2.142], [1.634, 3.345, 2.284], [2.21, 0.832, 6.26], [3.407, 2.147, 4.44], [10.27, 7.773, 3.226], [6.542, 6.661, 10.377], [2.535, 10.323, 2.085], [10.745, 0.812, 9.126], [4.43, 3.127, 2.256], [5.698, 8.067, 7.083], [8.44, 6.191, 1.563], [7.904, 8.2, 5.628], [1.321, 4.632, 5.334], [9.362, 9.486, 10.744], [6.509, 10.3, 9.026], [8.886, 10.695, 7.339], [9.786, 5.491, 4.538], [1.268, 9.646, 9.659]], "Si": [[1.321, 9.357, 2.611], [3.85, 8.386, 3.878], [2.163, 4.757, 1.738], [0.509, 6.487, 7.451]], "Y": [[8.476, 6.27, 8.842], [0.942, 6.345, 3.996], [1.691, 7.53, 10.083], [5.019, 1.206, 9.24], [3.348, 6.645, 6.831], [8.964, 9.309, 4.094], [10.028, 1.653, 2.964], [2.235, 3.592, 9.022], [10.747, 0.832, 6.38], [5.101, 8.356, 9.285]], "Zr": [[6.477, 6.777, 5.723], [7.629, 1.71, 5.778], [8.357, 4.897, 3.247], [2.513, 10.316, 7.849], [10.11, 4.668, 0.451], [1.5, 0.584, 10.596], [4.973, 4.798, 3.377], [7.691, 10.673, 0.283], [5.484, 4.142, 7.463], [4.759, 5.417, 10.489], [10.087, 9.574, 8.679], [4.584, 0.58, 5.327], [4.467, 10.212, 1.152], [9.75, 7.889, 1.278], [2.797, 1.73, 2.451]]}}, "structure_relaxed_by_dft": {"cubic_cell_side_angstrom": 10.834, "positions_angstrom": {"Hf": [[10.174, 3.978, 5.833], [6.154, 1.88, 2.416], [6.537, 7.338, 1.58], [9.468, 2.456, 9.035], [2.169, 2.912, 5.786], [7.136, 9.562, 7.215]], "O": [[4.741, 0.507, 2.9], [6.547, 10.735, 5.642], [0.67, 1.063, 1.504], [6.744, 3.808, 2.678], [3.05, 8.335, 8.166], [6.762, 6.306, 3.644], [4.327, 7.086, 4.787], [2.622, 1.417, 8.939], [7.976, 0.833, 2.105], [9.486, 3.652, 2.019], [3.77, 7.208, 10.658], [0.791, 5.678, 1.722], [0.736, 2.991, 7.332], [0.908, 8.581, 1.265], [10.237, 6.536, 10.551], [1.229, 7.072, 6.16], [2.208, 8.185, 3.527], [4.494, 0.042, 7.336], [0.329, 2.357, 4.778], [0.033, 7.684, 8.464], [0.362, 3.095, 10.213], [5.292, 4.876, 5.484], [7.133, 5.498, 7.21], [5.827, 0.857, 0.566], [0.69, 9.826, 7.147], [4.782, 8.452, 2.55], [3.006, 5.365, 3.006], [0.207, 10.193, 3.491], [3.213, 1.274, 0.559], [3.881, 9.634, 4.854], [8.346, 8.332, 8.337], [6.262, 2.306, 7.344], [10.078, 5.485, 7.331], [1.719, 5.805, 8.397], [8.826, 4.246, 9.831], [4.83, 3.541, 9.454], [3.464, 3.801, 7.062], [2.769, 4.72, 0.237], [5.259, 5.76, 1.623], [6.086, 9.059, 0.497], [6.041, 2.043, 4.484], [3.942, 10.075, 9.996], [9.083, 0.611, 4.777], [4.663, 5.906, 8.462], [8.555, 3.272, 4.636], [8.239, 1.361, 10.063], [9.07, 2.588, 7.054], [8.036, 8.8, 2.059], [1.6, 3.309, 2.198], [2.309, 0.866, 6.253], [3.406, 2.201, 4.4], [10.199, 7.767, 3.225], [6.539, 6.636, 10.374], [2.588, 10.297, 2.256], [10.655, 0.834, 8.93], [4.425, 3.091, 2.194], [5.665, 8.037, 7.068], [8.429, 6.188, 1.539], [7.846, 8.228, 5.572], [1.275, 4.637, 5.295], [9.367, 9.451, 10.68], [6.576, 10.251, 9.049], [8.863, 10.65, 7.254], [9.724, 5.513, 4.563], [1.279, 9.804, 9.711]], "Si": [[1.327, 9.357, 2.659], [3.846, 8.357, 3.884], [2.155, 4.752, 1.761], [0.512, 6.493, 7.491]], "Y": [[8.451, 6.266, 8.891], [0.901, 6.368, 4.026], [1.737, 7.641, 10.081], [5.061, 1.197, 9.23], [3.358, 6.677, 6.846], [8.898, 9.353, 4.046], [10.001, 1.662, 2.986], [2.275, 3.639, 8.967], [10.764, 0.816, 6.362], [5.132, 8.324, 9.285]], "Zr": [[6.476, 6.763, 5.703], [7.605, 1.72, 5.738], [8.352, 4.897, 3.217], [2.559, 10.338, 7.902], [10.206, 4.601, 0.449], [1.299, 0.847, 10.494], [4.975, 4.737, 3.381], [7.657, 10.576, 0.303], [5.489, 4.156, 7.461], [4.737, 5.406, 10.506], [10.056, 9.57, 8.627], [4.544, 0.588, 5.31], [4.41, 10.186, 1.135], [9.763, 7.86, 1.265], [2.774, 1.689, 2.442]]}}, "run_times": ["melt and quench on the learned potential PET-MAD-S 1.6 (with VASP's single points, to correct its pressure), 6 runs (100 to 103 atoms): 5,755 to 7,686 s each on 4 vCPUs (AMD EPYC).", "r²SCAN+rVV10 relaxation in VASP, 6 runs (100 to 103 atoms): 294 to 605 s each on 16 vCPUs (AMD EPYC, Intel Xeon).", "r²SCAN response to a field in VASP, 4 runs (100 to 103 atoms): 863 to 2,780 s each on 16 vCPUs (AMD EPYC, Intel Xeon).", "r²SCAN+rVV10 force constants in VASP, 4 runs (100 to 103 atoms): 537 to 820 s each on 16 vCPUs (AMD EPYC, Intel Xeon).", "r²SCAN+rVV10 elastic constants in VASP, 5 runs (100 to 103 atoms): 559 to 1,182 s each on 16 vCPUs (AMD EPYC, Intel Xeon).", "HSE06 levels in VASP, 4 runs (100 to 103 atoms): 192 to 348 s each on 16 vCPUs (AMD EPYC).", "r²SCAN optical spectrum in VASP, 4 runs (100 to 103 atoms): 400 to 889 s each on 16 vCPUs (AMD EPYC).", "r²SCAN+rVV10 elastic constants in VASP, with no result: 765 s on 16 vCPUs (Intel Xeon)."]}